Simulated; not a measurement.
{"formula": "MgTiRhAl", "space_group": "F-43m", "property": "lattice thermal conductivity", "of": {"temperature_K": 300}, "method": {"name": "the phonons' Boltzmann equation with three-phonon, four-phonon and isotope scattering, and wave-like tunnelling between branches, on forces from r²SCAN", "program": "The DFT code, phono3py 4.13 and FourPhonon 1.3, with our own scripts for the force constants", "known_error": "In our test of r²SCAN near 300 K on 44 crystals that are bonded in three dimensions, it lay typically 13% above single crystals' measured values and 50% above polycrystals', and one in ten was off by a factor of 2."}, "notes": ["The conductivity is a mean over directions, for the perfect lattice as it is at 0 K, whether or not that survives to this temperature.", "The force constants were fitted to the forces in 84 randomly displaced supercells, with Born charges found by perturbation theory with r²SCAN.", "The strongest bonds set the cubic forces' share, which says little of a loosely held atom.", "The carriers' medians are weighted by the heat that each mode carries, and that of the free path needn't be the product of the other two. These medians follow whichever modes still carry the heat, so more scattering can raise them.", "Branches are counted from the lowest at each wavevector.", "The phonons' mesh has 3,375 wavevectors, and a listed mode's share of the heat is that of all its equivalent wavevectors together. The modes nearest Γ also stand for the longer waves that the mesh misses, so their shares, and those of the lowest frequencies, depend on the mesh.", "Tunnelling between branches is in the conductivity, and is left out of the shares of the heat and of the medians.", "The crystal is taken as perfectly ordered, and any mixing of its elements on one kind of site, as in a solid solution, would usually lower the conductivity, and greatly if their masses differ widely.", "Wavevectors q are in the reciprocal axes of the conventional cell.", "The remaining notes are on the crystal's structure and ground state.", "In an intermetallic compound, boride, carbide or silicide of a transition metal, the gap in r²SCAN can be too wide as well as too narrow."], "structure": {"cell": {"a": 6.227}, "sites": [["Mg", "4a", 0, 0, 0], ["Ti", "4c", 0.25, 0.25, 0.25], ["Rh", "4b", 0.5, 0.5, 0.5], ["Al", "4d", 0.75, 0.75, 0.75]], "relaxed_in": "r²SCAN", "starting_structure": "a calculated one from the Open Quantum Materials Database"}, "values": {"conductivity_W_per_m_K": 12, "isotopically_pure_conductivity_W_per_m_K": 12, "conductivity_in_100_nm_grains_W_per_m_K": 7.9, "frequency_below_which_heat_is_carried_in_100_nm_grains_cm-1": {"50%": 101, "90%": 226}, "percent_of_heat_by_the_lowest_three_branches_in_100_nm_grains": 80, "lattice_thermal_diffusivity_mm2_per_s": 4.9, "isochoric_heat_capacity_MJ_per_m3_K": 2.43, "heat_carriers": {"median_free_path_nm": 37, "median_speed_km_per_s": 3.3, "median_lifetime_ps": 11, "percent_of_heat_capacity_that_carries_half_the_heat": 2.0}, "frequency_below_which_heat_is_carried_cm-1": {"50%": 83, "90%": 170}, "percent_of_heat_by_frequency_cm-1": {"0 to 50": 22, "50 to 100": 40, "100 to 150": 24, "150 to 200": 5, "200 to 250": 4, "250 to 300": 2, "over 300": 3}, "percent_of_heat_by_branch": {"1": 36, "2": 24, "3": 26, "4": 2, "5": 2, "6": 4, "7 to 12": 6}, "modes_that_carry_the_most_heat": [{"branch": 3, "at": "q = (1/5, 1/15, 1/15)", "equivalent_wavevectors": 24, "frequency_cm-1": 74, "speed_km_per_s": 6.0, "lifetime_ps": 25, "percent_of_heat": 4.7}, {"branch": 3, "at": "q = (1/15, 1/15, 1/15)", "equivalent_wavevectors": 8, "frequency_cm-1": 43, "speed_km_per_s": 6.8, "lifetime_ps": 36, "percent_of_heat": 4.2}, {"branch": 3, "at": "q = (2/15, 2/15, 0)", "equivalent_wavevectors": 12, "frequency_cm-1": 66, "speed_km_per_s": 6.1, "lifetime_ps": 32, "percent_of_heat": 3.5}, {"branch": 3, "at": "q = (2/15, 0, 0)", "equivalent_wavevectors": 6, "frequency_cm-1": 41, "speed_km_per_s": 5.5, "lifetime_ps": 55, "percent_of_heat": 3.0}, {"branch": 1, "at": "q = (1/5, 1/15, 1/15)", "equivalent_wavevectors": 24, "frequency_cm-1": 40, "speed_km_per_s": 4.0, "lifetime_ps": 24, "percent_of_heat": 2.0}, {"branch": 2, "at": "q = (1/5, 1/15, 1/15)", "equivalent_wavevectors": 24, "frequency_cm-1": 47, "speed_km_per_s": 4.0, "lifetime_ps": 21, "percent_of_heat": 1.8}, {"branch": 1, "at": "q = (1/15, 1/15, 1/15)", "equivalent_wavevectors": 8, "frequency_cm-1": 20, "speed_km_per_s": 3.2, "lifetime_ps": 64, "percent_of_heat": 1.7}, {"branch": 2, "at": "q = (1/15, 1/15, 1/15)", "equivalent_wavevectors": 8, "frequency_cm-1": 20, "speed_km_per_s": 3.2, "lifetime_ps": 64, "percent_of_heat": 1.7}], "heat_capacity_weighted_anharmonic_linewidth_percent_of_frequency": 0.96, "cubic_forces_at_classical_thermal_displacements_percent_of_harmonic": 12, "four_phonon_percent_of_heat_carrying_phonons_scattering": 4, "tunnelling_percent_of_conductivity": 2}, "ground_state": {"method": "r²SCAN", "program": "dft", "energy_above_hull_meV_per_atom": 66, "magnetic_order": "none"}, "notes_on_the_results": {"notes": ["The conductivity would be 4% higher without four-phonon scattering, and 1% lower in the relaxation-time approximation.", "Our own correction for the longest sound waves, which phono3py's mesh samples poorly, gives 7% of the conductivity.", "The grains' walls are taken to scatter every phonon. The conductivity in grains includes 0.20 W/(m K) of tunnelling, which was calculated again with the walls' scattering added to the modes' widths.", "By the fitted force constants, the lowest optical mode at Γ is 180 cm⁻¹, with 48% of its kinetic energy on Rh, 23% on Mg and 20% on Ti; and the lowest mode of the waves that double the cell, at L, is 121 cm⁻¹, moving the atoms mostly across the wavevector, with 95% of its kinetic energy on Rh. A mode can be low because its atoms are heavy, so these shares needn't show which atom is held most loosely.", "A separate calculation of its harmonic spectrum, by frozen waves, found no imaginary mode at its own wavevectors."]}, "run_times": {"this_property": ["Drawing of randomly displaced supercells: 1 s on 4 vCPUs (AMD EPYC).", "r²SCAN single point, 84 runs: from 12 s (16 atoms, 3×3×3 k-mesh) to 71 s (32 atoms, 18 k-points) on 4 vCPUs (Intel Xeon), summing to 39 min.", "r²SCAN single point, 4 runs (32 atoms): from 7 s (24 k-points) to 27 s (36 k-points) on 16 vCPUs, summing to 56 s.", "r²SCAN DFPT permittivity and Born charges with their ground state (4 atoms, 7×7×7 k-mesh, further k-points of its own for the field's response): 11 s on 4 vCPUs (Intel Xeon).", "phono3py and FourPhonon, phonon Boltzmann transport with three-phonon scattering and randomly sampled four-phonon processes, after a fit of force constants to given forces (4 atoms, 3,375 three-phonon q-points): 1.8 min on 16 vCPUs (Intel Xeon).", "Together these used 3.3 vCPU-hours."]}}